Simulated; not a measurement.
{"step": "MoF5* + SiCl3* → MoF4* + SiCl3F*", "face": "Mo₅Si₃(110)", "about": "Part of a network of reactions for the thermal atomic layer deposition of Mo5Si3 on itself. The slab was cut from the crystal at rev-vdW-DF2's lattice (a = 9.661, c = 4.905 Å), and is 6.8 Å thick, with its lowest 39% of atoms held and Si outermost. In rev-vdW-DF2 it had the lowest surface energy of 18 endings of 3 low-index faces that aren't polar, each in its smallest cell, at chemical potentials midway between those of the film's equilibria with its two neighbouring solids. In rev-vdW-DF2's tests of this slab with Cl, CO and an adatom, a finer k-mesh than the energies' moved an energy of adsorption by up to 0.01 eV (0.7%), a wider cell (where the site was the same) by 0.010 eV (0.5%), and more held layers by 0.11 eV (5.8%), where the percentages are of those energies' mean size.", "method": "Plane-wave PAW DFT in our DFT code. rev-vdW-DF2 made the structures and vibrations, from starts that learned potentials proposed, and r²SCAN+rVV10, optB88-vdW and RPBE are single points on those structures. optB88-vdW is close kin to rev-vdW-DF2, so their agreement shows little, and RPBE has no dispersion, so it binds large fragments too weakly. A star marks what is adsorbed. Each fragment is alone in its cell on a clean face, where a film that grows is crowded and rough. Energies are electronic, with no zero-point energy unless they say so. The slab is Mo50Si40, with its lowest 35 atoms held, in a cell of 1.68 nm² by 22.5 Å, with a dipole correction. Its k-mesh is 2×2 shifted for structures and 3×3 shifted for energies, which are extrapolated from a Gaussian smearing of 0.2 eV. Each energy had a search for lower electronic states. rev-vdW-DF2's also tested for a magnet, and the other methods have spin only where it found one. Wavenumbers are with the slab held still, so by the reduced mass the stretch of a bond to one of its atoms is too low, by up to about half where that atom is much the lighter. Reactants and products are each at their lowest found, and apart, from runs that aren't among those timed here. For a metal complex that any cycle doses, a whole silane, H2, O2, O3 and N2O, that is only among the forms in which it lands from the gas. Atoms count as bonded within 1.22 times the sum of their covalent radii plus 0.1 Å, and hollows of different stacking aren't told apart.", "search": "The learned potential PET-MAD began 36 scans and 80 guesses with the bonds half made, and refined the lowest, which it also tried at 24 other places. Another learned potential climbed from 32 copies of the lowest tops. DFT tried 3 of the lowest paths, and a lower one may exist. Moves between sites and conformers are taken to be faster than the step. One calculator jumped between all these structures, which is the likely cause of any warning on its trajectory's energy.", "known_errors": ["Against 15 barriers of small molecules on Ru, Rh, Ir and NiAl, derived from measurements (three are those of functionals that match molecular beams, one of them RPBE), the mean absolute error was 0.41 eV (46% of the mean size) in rev-vdW-DF2, 0.50 (55%) in r²SCAN+rVV10, 0.35 (39%) in optB88-vdW and 0.16 (18%) in RPBE. On average rev-vdW-DF2 put the 7 from the gas 0.56 eV (77%) too low, the 5 splittings on the surface 0.29 eV (31%) too low and the 3 recombinations 0.28 eV (22%) too high. In rev-vdW-DF2, 29 differences between them of over 0.2 eV (0.87 on average) were 58% off, and 86% had the right sign. So rev-vdW-DF2 missed our pass mark (0.2 eV and 25%, with differences under 50% off and 85% right in sign). RPBE met it. Trends between faces are barely tested. No measured case had a halogen, a precursor or a large ligand, or was on Mo or a silicide.", "In all 26 whole reactions that were checked against tabulated enthalpies (of metal halides, carbonyls and RuO₄), all four methods put the way from the gaseous precursor to the film too far uphill, by a mean 1.6 to 1.9 eV a molecule (47% to 57% of the mean size). Their spread doesn't show this error, and how it's shared among the steps is unknown.", "A random 162 steps were searched again on PET-MAD alone, about three times as hard and from another seed. In rev-vdW-DF2 its top was over 0.1 eV lower (about 14% of a typical barrier) in 24, and that much higher in 11. Only 10 of the lower ones were converged saddles that lead to the products, and those were at most 0.5 eV lower.", "As a test of the program alone, VASP made r²SCAN+rVV10 single points on the same structures for 1099 steps of smaller fragments without spin. Its barriers differed from our DFT code's by a mean 0.004 eV (0.6% of their mean size), and by at most 0.03."], "outcome": "The top is a saddle that was converged on DFT's forces, with a negative curvature along its mode. DFT relaxations from its two sides gave the structures before and after it. Those could stop at 0.05 eV/Å, so either may be a shelf and no true minimum.", "top_above_the_reactants_eV": {"rev-vdW-DF2": 1.53, "r²SCAN+rVV10": 1.63, "optB88-vdW": 1.56, "RPBE": 1.77, "range": "0.24 eV, 15% of their mean size (0.10 eV without RPBE)"}, "reaction_energy_eV": {"rev-vdW-DF2": 0.53, "r²SCAN+rVV10": 0.54, "optB88-vdW": 0.46, "RPBE": -0.17, "range": "0.71 eV, 167% of their mean size (0.08 eV without RPBE)", "signs": "differ, but only by RPBE's"}, "rates": {"about": "By transition-state theory, at kT/h over the highest in free energy of the top and the two sides, with no tunnelling, diffusion or count of equivalent paths. Where two fragments meet, a constant is per site, and is to be multiplied by both coverages. The adsorbate's atoms vibrate harmonically on a rigid slab, with imaginary modes and those under 50 cm⁻¹ raised to that, which understates the entropy of what is loosely bound.", "°C": [200, 300, 400], "forward": {"rev-vdW-DF2_zero_point_change_to_the_top_eV": -0.05, "rev-vdW-DF2_prefactor_over_the_top_at_300_°C_per_s": "6.2e+12", "log10_rate_constant_per_s": {"rev-vdW-DF2": [-3.1, -0.3, 1.7], "r²SCAN+rVV10": [-4.1, -1.1, 1.0], "optB88-vdW": [-3.3, -0.4, 1.6], "RPBE": [-5.6, -2.4, -0.1], "range": [2.5, 2.1, 1.8], "range_without_RPBE": [1.0, 0.8, 0.7]}}, "backward": {"rev-vdW-DF2_zero_point_change_to_the_top_eV": -0.06, "rev-vdW-DF2_prefactor_over_the_top_at_300_°C_per_s": "3.1e+11", "log10_rate_constant_per_s": {"rev-vdW-DF2": [1.4, 3.2, 4.5], "r²SCAN+rVV10": [0.4, 2.4, 3.8], "optB88-vdW": [0.4, 2.4, 3.8], "RPBE": [-8.6, -5.1, -2.6], "range": [10.0, 8.3, 7.1], "range_without_RPBE": [1.0, 0.8, 0.7]}}}, "in_rev-vdW-DF2": {"apart": {"MoF5*": "Mo to 1 Mo and 2 Si; F to 1 Mo; F to 1 Si (×2)", "SiCl3*": "Cl to 1 Mo; Si to 1 Mo", "MoF4*": "Mo to 1 Mo and 2 Si; F to 1 Si; F to 1 Mo", "SiCl3F*": "no bond to the slab"}, "along_the_path": {"before": {"eV_against_the_top_on_the_structures_mesh": -0.21, "parting_Mo1–F4_Å": 2.09, "forming_F4–Si8_Å": 3.28, "bonded": "Mo to 3 Mo and 3 Si; F to 1 Si (×2); F to 1 Mo (×2); Cl to 2 Mo; Si to 1 Si"}, "top": {"eV_against_the_top_on_the_structures_mesh": 0.0, "parting_Mo1–F4_Å": 2.38, "forming_F4–Si8_Å": 2.4, "bonded": "Mo to 3 Mo and 3 Si; F to 1 Si (×2); F to 1 Mo (×2); Cl to 2 Mo; Si to 1 Si"}, "after": {"eV_against_the_top_on_the_structures_mesh": -0.82, "parting_Mo1–F4_Å": 3.52, "forming_F4–Si8_Å": 1.62, "bonded": "Mo to 3 Mo and 3 Si; F to 1 Si (×2); F to 1 Mo; Cl to 2 Mo; Si to 1 Si"}}, "at_the_top": {"bonds_to_the_slab_Å": {"Mo1–Si(s)": [2.59, 2.61, 2.62], "Mo1–Mo(s)": [2.96, 3.19, 3.26], "F2–Si(s)": [1.74], "F3–Mo(s)": [2.16], "F4–Mo(s)": [2.14], "F5–Si(s)": [1.9], "Cl7–Mo(s)": [2.54, 2.54], "Si8–Si(s)": [2.46]}, "own_bonds_Å": {"Mo1–F2": 2.28, "Mo1–F3": 2.1, "Mo1–F4": 2.38, "Mo1–F5": 2.08, "Mo1–F6": 1.88, "Cl7–Si8": 2.58, "Si8–Cl9": 2.07, "Si8–Cl10": 2.06}, "bader_charge_e": -2.36, "bader_charges_e": {"Mo1": 1.51, "F2": -0.82, "F3": -0.67, "F4": -0.72, "F5": -0.77, "F6": -0.58, "Cl7": -0.57, "Si8": 1.65, "Cl9": -0.69, "Cl10": -0.71}, "work_function_eV": {"clean": 4.94, "with_it": 5.35}, "d_band_centre_of_the_bonded_atoms_when_clean_eV": -0.34, "largest_move_of_a_slab_atom_Å": 0.22, "wavenumbers_cm-1": "220i 53 63 79 90 98 100 108 142 147 150 162 174 174 179 194 196 206 212 241 243 275 337 366 385 435 475 497 523 631", "structure_Å": "Mo1 0.00 0.00 1.09; F2 1.85 -1.14 1.77; F3 -2.00 -0.63 1.21; F4 1.65 1.71 1.21; F5 -1.17 1.71 0.90; F6 -0.11 0.37 2.92; Cl7 5.48 4.80 1.24; Si8 3.36 3.36 1.53; Cl9 4.28 1.99 2.79; Cl10 2.25 4.58 2.78; Mo(s) 0.34 -0.84 -2.05; Si(s) -0.85 1.37 -0.94; Mo(s) 1.86 1.24 -0.86; Mo(s) -2.28 -1.03 -0.89; Si(s) -0.15 -2.41 0.08; Si(s) 2.02 -1.28 0.05; Mo(s) 6.25 3.67 -0.90; Mo(s) 4.94 6.02 -0.91; Si(s) 3.34 3.58 -0.92"}}, "notes": ["SiCl3F* is taken as it lands from the gas, with no full bond from its Si to the slab. A form with one may be much lower, and may be the one in which it lands on another face.", "Whatever has over nine atoms other than H is in a wider cell than the rest. Each energy is taken against its own cell's clean slab.", "Past the top further bonds part, to give MoF4* + SiCl2F* + Cl*, so the path doesn't end at the equation's products, and any backward rate follows only from detailed balance."], "run_times": ["a search for a fragment's poses with the learned potential PET-MAD (96 atoms): 1,448 s on 16 vCPUs (AMD EPYC).", "a search for a step's saddles with the learned potential PET-MAD (100 atoms): 4,071 s on 16 vCPUs (Intel Xeon).", "rev-vdW-DF2 search for a saddle and its ends in our DFT code, with the learned potential PET-MAD choosing the steps (100 atoms): 1,591 s on 16 vCPUs (AMD EPYC).", "rev-vdW-DF2 relaxation of a slab in our DFT code (90 atoms): 49 s on 16 vCPUs (AMD EPYC).", "rev-vdW-DF2 single point on a slab in our DFT code, with a search for lower electronic states, 3 runs (90 to 100 atoms): 34 to 1,049 s each on 16 vCPUs (AMD EPYC, Intel Xeon).", "r²SCAN+rVV10 single point on a slab in our DFT code, with a search for lower electronic states, 2 runs (90 to 100 atoms): 241 to 599 s each on 16 vCPUs (AMD EPYC, Intel Xeon).", "optB88-vdW single point on a slab in our DFT code, with a search for lower electronic states, 2 runs (90 to 100 atoms): 80 to 297 s each on 16 vCPUs (AMD EPYC, Intel Xeon).", "RPBE single point on a slab in our DFT code, with a search for lower electronic states, 2 runs (90 to 100 atoms): 52 to 139 s each on 16 vCPUs (AMD EPYC, Intel Xeon).", "searches for saddles and their ends with a learned potential, and not DFT (100 atoms): 31 s on one shared H100.", "rev-vdW-DF2 force constants of an adsorbate by finite differences in our DFT code, 2 runs (100 atoms): 452 to 1,136 s each on 16 vCPUs (AMD EPYC, Intel Xeon)."]}